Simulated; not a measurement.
{"formula": "Fe3Si", "space_group": "P6_3/mmc", "property": "optical response and colour of a metal", "method": {"name": "r²SCAN", "program": "dft", "known_error": "In our tests on 21 metals, its reflectance near 633 nm missed the measured one by 4 percentage points in the median, but by 19 to 28 in copper, TiN and AuAl₂, and in an earlier test by 38 in VN."}, "notes": ["The spectrum is that of independent particles, without local fields or spin–orbit coupling. The free electrons' damping isn't calculated, but taken as 0.1 eV. The transitions between bands are smeared by 0.1 eV, and their lifetimes, which would smooth peaks and dips, are left out.", "A reflectance is a flat surface's at normal incidence, and the colour is that of its mirror reflection in daylight. They and ε are means over polarisations. The film is free-standing and has that mean ε, and the sunlight is AM1.5G. The sphere is far smaller than the wavelength, and a value for a range is a mean over photon energy.", "These are the figures of the magnetic order that is given, and can change much with that order. The plasma energy and colour can be far off if the moments are false.", "The lowest plasmon is taken as the first energy at which ε₁ rises through zero with an ε₂ under 2, or under 5 if that zero is sharp. The strongest peak of energy loss can lie far higher. Over 8 eV ε₁ often grazes zero, so the plasmon can be many eV wide, and another zero could have counted. Its energy hasn't been tested against measurement.", "The remaining notes are on the crystal's structure and ground state.", "r²SCAN puts the magnetic metals Cr, Fe and Co too low in energy beside many of their compounds, so one that has been made can seem unstable, most of all where that element is among its competing phases.", "r²SCAN can give a metal moments that are too large, or that the real one lacks, and can choose the wrong order."], "caution": "The crystal's structure or ground state is in some doubt; see the notes after the results.", "values": {"unscreened_plasma_energy_of_free_electrons_eV": 4.76, "least_unscreened_plasma_energy_over_polarisations_eV": 4.14, "polarisation_of_plasmon_and_onset": "along c", "lowest_plasmon_eV": 19.73, "interband_onset_eV": null, "reflectance_percent": {"450 nm": 56, "550 nm": 57, "633 nm": 56, "650 nm": 56}, "permittivity_at_633_nm": {"ε1": 2.0, "ε2": 25}, "interband_ε2": {"0.5 eV": 62, "0.75 eV": 42, "1 eV": 29, "1.25 eV": 24, "1.5 eV": 21, "2 eV": 24, "3 eV": 13, "5 eV": 8.1}, "colour_CIELAB": {"L*": 80, "a*": -1, "b*": 1, "C*": 2}, "sunlight_absorbed_by_an_opaque_piece_percent": 40, "daylight_through_a_10_nm_film_percent": 19, "width_of_hyperbolic_range_eV": 0.0, "absorption_of_a_small_sphere_in_water_um2_per_um3": {"400 to 700 nm": 15, "700 to 1350 nm": 5.6}, "mean_interband_ε2_from_800_to_2500_nm": 33}, "structure": {"cell": {"a": 5.047, "c": 4.154}, "sites": [["Fe", "6h", 0.8352, 0.6704, 0.25], ["Si", "2c", "1/3", "2/3", 0.25]], "relaxed_in": "r²SCAN", "starting_structure": "a calculated one from the Open Quantum Materials Database"}, "ground_state": {"method": "r²SCAN", "program": "dft", "energy_above_hull_meV_per_atom": 60, "magnetic_order": "ferromagnetic"}, "notes_on_the_results": {"notes": ["The free electrons' plasma energy is 4.76 eV (4.1 across c and 5.8 along c). The plasmon is given for light polarised along c, where the crystal conducts best. That polarisation's ε₁ first rises through zero at 4.34 eV, but with an ε₂ of 6.9 that is too damped to count as a plasmon. The lowest zero that is sharp, or has little loss, is the plasmon at 19.73 eV.", "Up to 8 eV, the mean ε₂ of the transitions between bands has a local peak of 8.3 at 5.1 eV. For light polarised along c, the ε₂ of the transitions between bands is already over 1 at 0.3 eV, the lowest energy that is looked at, so no onset is given. A clear window, in which it stays under 1 just above the plasmon, is looked for only where the plasmon lies under 5 eV.", "At 633 nm, by axis, ε is 4.5 + 27i across c and −2.8 + 20i along c.", "Between 0.5 and 5 eV, a small sphere of it in water absorbs with its most prominent peak at 4.52 eV, where its cross-section for each volume is 60 μm² per μm³ and ε is −1.2 + 6.7i for the polarisation that absorbs most. The sphere's plasmon needs ε₁ near −3.5 and a small ε₂.", "From 1.45 eV to 2.10 eV, ε₁ is negative for one polarisation and positive for another, and that is the widest of several such stretches. But to count as hyperbolic it has to be larger in size than ε₂ in both, and no such range is 0.05 eV wide. Within that stretch it comes nearest at 1.65 eV, where ε is 5.2 + 21i across c and −5.2 + 22i along c.", "The remaining notes are on the crystal's structure and ground state.", "The search of magnetic orders also led to another form, with space group Cmcm and 11.51 Å³ per atom, which is 26 meV per atom lower.", "The crystal lies 60 meV per atom above another structure of this formula, one from our own calculations in space group Pm-3n.", "Another structure of this formula, a measured one (COD 9015475) in space group Fm-3m, lies 44 meV per atom below the crystal."]}, "run_times": {"this_property": ["r²SCAN single point with independent-particle optics (8 atoms, 1,200 k-points, 123 bands, k·p interpolation between the k-points, spin-polarised): 3.0 min on 4 vCPUs (AMD EPYC)."]}}